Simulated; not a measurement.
{"material": "amorphous C₇₁H₂₉ at 2.813 g/cm³", "family": "covalent amorphous films", "design": {"base": "C", "second": "H", "second_percent": 29, "third": null, "third_percent": 0, "fourth": null, "fourth_percent": 0, "packing": 100}, "nominal_atomic_percent": {"C": 71.0, "H": 29.0}, "method": "One cell of this glass, which learned potentials quenched from the melt and DFT then relaxed. One cell's values scatter about the glass's. Springs hindered gas molecules from forming while it was hot, and where there is Si they also hinder any O from bonding to C or H. The density is an input. So fast a quench leaves far more dangling bonds than a real film has, and the composition may really crystallise or unmix. VASP then calculated the cells in r²SCAN+rVV10 at one k-point, without spin. A cell counts as relaxed if no force is over 0.15 eV/Å. A learned potential proposes how the ions follow a strain or a field, and directions in which it slides are pinned. That can leave one cell's modulus a fifth too high. The moduli are Voigt's averages, an upper bound. Neighbours are counted within 0.4 Å of the sum of their covalent radii but not across four-membered rings, and their means are over the atoms other than hydrogen. The mean bond length averages each kind of bond's median, and leaves out bonds to hydrogen. The formation energy is from the elements' crystals and molecules, whose runs had their own cutoff and k-meshes, with no correction. The electrons' responses are plain r²SCAN's. The spectrum is of independent electrons on a finer mesh, with the empty bands raised by HSE06's shift. The index is at 633 nm, from ε∞ in a finite field, with that spectrum's dispersion. A defect's absorption can pull a cell's index below √ε∞.", "check_against_measurements": {"summary": "Against measurements on deposited films, at their measured densities, this method's mean error, and its root-mean-square error in a change, were: Young's modulus 15% high and 31% (9 cases, and 4 with no value); index 31% high and 76% (10 cases, and 7 with no value); dielectric constant κ 4% low and 23% (13 cases, and 1 with no value). Over amorphous materials of all sorts, they were 1% high and 2% for 50 bond lengths, and 1% high and 13% for 53 coordination numbers. The index did no better than predicting no change. No formation energy or thermal conductivity was compared.", "properties": {"Young's modulus": {"bar": "missed, with an error in a change of 31%, against a bar of 22% and 143% for predicting no change", "least_change_taken_as_resolved": "37%"}, "dielectric constant κ": {"bar": "missed, with an error in a change of 23%, against a bar of 15% and 40% for predicting no change", "least_change_taken_as_resolved": "27%"}, "mean bond length": {"bar": "missed, with an error in a change of 2.7% among films, against a bar of 2% and 22% for predicting no change", "least_change_taken_as_resolved": "4%"}, "mean coordination number": {"bar": "missed, with an error in a change of 13% (15% among films), against a bar of 10% and 69% for predicting no change", "least_change_taken_as_resolved": "17%"}}, "failed": {"refractive index": "an error in a change of 76%, against a bar of 3.5% and 18% for predicting no change"}}, "atoms_in_the_cell": {"C": 88, "H": 36}, "density_g_per_cm3": 2.813, "youngs_modulus_gpa": 570.163, "mean_coordination": 3.727, "mean_bond_length_angstrom": 1.494, "formation_energy_ev_per_atom": 0.385, "pressure_gpa": 32.631, "bulk_modulus_gpa": 374.847, "shear_modulus_gpa": 228.707, "hse06_gap_between_levels_at_gamma_ev": 0.325, "failures": ["It gave no response to a field. Its gap in r²SCAN is under 0.25 eV, which is too narrow for a finite field."], "structure_from_the_learned_potential": {"cubic_cell_side_angstrom": 8.642, "positions_angstrom": {"C": [[6.916, 1.407, 0.176], [2.579, 3.794, 2.05], [7.683, 2.286, 7.785], [7.536, 2.794, 3.304], [6.76, 7.017, 3.767], [4.227, 5.801, 2.091], [3.015, 6.548, 5.306], [0.511, 7.746, 5.173], [0.921, 7.048, 8.391], [6.12, 4.295, 2.201], [4.789, 2.298, 7.134], [6.872, 1.009, 7.415], [1.867, 5.994, 6.132], [4.326, 5.169, 7.741], [1.897, 6.046, 7.703], [8.092, 7.058, 7.821], [3.373, 6.409, 8.172], [0.132, 1.374, 5.463], [1.571, 2.373, 3.725], [4.465, 0.599, 0.404], [6.263, 5.094, 5.21], [0.026, 6.408, 2.229], [3.017, 5.124, 5.497], [4.433, 4.185, 0.297], [5.525, 1.714, 0.726], [5.309, 7.272, 3.898], [2.934, 6.888, 3.848], [4.811, 3.344, 6.023], [1.643, 3.183, 6.022], [6.159, 5.896, 0.26], [5.327, 5.129, 1.307], [0.238, 0.487, 8.201], [2.501, 1.133, 6.498], [2.053, 3.638, 8.339], [2.096, 5.981, 2.981], [2.398, 8.459, 7.128], [2.15, 6.613, 1.678], [8.129, 1.423, 3.144], [4.021, 8.247, 1.459], [7.934, 8.517, 7.208], [5.282, 3.583, 3.126], [8.605, 5.441, 4.433], [7.615, 7.352, 2.558], [3.698, 7.716, 7.311], [8.524, 4.686, 7.515], [4.121, 7.222, 5.983], [2.713, 3.397, 7.028], [2.413, 8.214, 3.518], [2.123, 3.218, 4.637], [7.134, 6.868, 0.29], [4.334, 6.629, 3.291], [1.707, 2.816, 2.426], [3.112, 0.339, 2.439], [6.144, 3.601, 5.342], [5.744, 5.587, 7.632], [0.661, 1.269, 4.093], [3.016, 4.802, 2.901], [1.021, 2.166, 1.392], [2.836, 4.33, 4.311], [6.167, 2.821, 4.032], [3.457, 6.769, 1.08], [5.482, 1.511, 4.235], [5.511, 0.985, 6.855], [1.21, 2.526, 0.128], [5.22, 2.952, 8.504], [7.619, 3.703, 7.529], [7.135, 5.623, 4.168], [0.451, 6.286, 5.613], [3.79, 4.393, 6.569], [8.066, 5.958, 6.817], [5.672, 0.582, 5.401], [7.936, 0.537, 0.788], [7.376, 3.592, 2.008], [1.489, 8.407, 8.303], [7.152, 7.941, 1.279], [0.129, 1.096, 1.837], [4.85, 8.549, 7.794], [3.354, 2.114, 7.107], [1.192, 4.81, 8.229], [4.764, 8.131, 4.999], [3.125, 3.645, 0.739], [1.14, 1.861, 6.427], [0.453, 1.851, 7.772], [8.468, 0.005, 5.88], [6.592, 5.907, 6.448], [0.943, 6.749, 1.176], [1.251, 8.514, 4.132], [0.684, 5.781, 3.224]], "H": [[5.635, 0.898, 3.348], [4.202, 2.911, 5.245], [5.648, 7.847, 8.01], [7.932, 2.048, 5.504], [2.832, 0.989, 5.461], [8.312, 8.048, 2.993], [0.788, 0.256, 2.056], [0.136, 4.419, 4.74], [3.688, 1.156, 2.853], [6.424, 6.944, 6.152], [0.89, 4.989, 0.616], [5.574, 1.903, 1.781], [6.96, 3.193, 5.898], [4.417, 1.724, 4.202], [8.211, 4.261, 1.837], [7.376, 2.951, 1.151], [7.377, 0.698, 3.391], [4.91, 8.022, 2.001], [0.868, 3.923, 6.102], [7.184, 7.646, 4.528], [3.911, 0.016, 4.569], [6.765, 5.081, 3.159], [6.171, 3.398, 8.413], [6.676, 4.097, 7.237], [4.502, 2.99, 2.635], [2.394, 0.869, 1.848], [1.87, 7.902, 6.386], [6.155, 8.304, 1.432], [6.698, 0.236, 5.336], [3.567, 1.173, 0.138], [5.26, 5.392, 4.936], [8.235, 3.339, 3.914], [2.007, 0.046, 0.555], [4.704, 4.248, 3.742], [4.824, 6.465, 6.186], [3.327, 2.572, 0.738]]}}, "structure_relaxed_by_dft": {"cubic_cell_side_angstrom": 8.642, "positions_angstrom": {"C": [[6.913, 1.405, 0.189], [2.647, 3.742, 2.056], [7.667, 2.288, 7.779], [7.522, 2.796, 3.293], [6.764, 7.022, 3.776], [4.223, 5.771, 2.114], [3.019, 6.54, 5.305], [0.487, 7.749, 5.179], [0.922, 7.07, 8.392], [6.08, 4.208, 2.101], [4.798, 2.31, 7.163], [6.865, 1.001, 7.424], [1.865, 5.992, 6.135], [4.311, 5.181, 7.744], [1.885, 6.058, 7.708], [8.095, 7.066, 7.827], [3.369, 6.401, 8.163], [0.132, 1.379, 5.47], [1.565, 2.359, 3.723], [4.472, 0.575, 0.406], [6.265, 5.087, 5.211], [0.031, 6.412, 2.234], [3.006, 5.122, 5.503], [4.431, 4.2, 0.282], [5.519, 1.701, 0.739], [5.313, 7.271, 3.898], [2.932, 6.872, 3.842], [4.809, 3.339, 6.048], [1.644, 3.186, 6.023], [6.157, 5.898, 0.255], [5.311, 5.107, 1.274], [0.239, 0.491, 8.201], [2.506, 1.149, 6.516], [2.026, 3.663, 8.349], [2.103, 5.954, 2.973], [2.409, 8.471, 7.124], [2.16, 6.604, 1.674], [8.118, 1.424, 3.144], [4.029, 8.218, 1.458], [7.922, 8.517, 7.217], [5.276, 3.603, 3.104], [8.624, 5.457, 4.456], [7.629, 7.365, 2.582], [3.694, 7.715, 7.309], [8.505, 4.69, 7.496], [4.116, 7.229, 5.98], [2.71, 3.41, 7.049], [2.407, 8.209, 3.525], [2.132, 3.208, 4.645], [7.168, 6.833, 0.327], [4.337, 6.617, 3.302], [1.72, 2.792, 2.431], [3.112, 0.325, 2.433], [6.137, 3.59, 5.329], [5.739, 5.604, 7.627], [0.646, 1.263, 4.093], [3.027, 4.793, 2.901], [1.027, 2.161, 1.398], [2.842, 4.314, 4.326], [6.147, 2.828, 4.009], [3.464, 6.758, 1.077], [5.461, 1.518, 4.225], [5.501, 0.989, 6.861], [1.194, 2.536, 0.134], [5.226, 2.951, 8.511], [7.61, 3.7, 7.491], [7.144, 5.608, 4.159], [0.44, 6.291, 5.626], [3.784, 4.391, 6.579], [8.058, 5.969, 6.82], [5.664, 0.591, 5.399], [7.94, 0.532, 0.797], [7.382, 3.582, 1.986], [1.496, 8.419, 8.295], [7.167, 7.936, 1.294], [0.135, 1.086, 1.845], [4.857, 8.534, 7.788], [3.341, 2.126, 7.187], [1.16, 4.823, 8.221], [4.757, 8.138, 4.992], [3.122, 3.647, 0.718], [1.138, 1.87, 6.433], [0.438, 1.865, 7.775], [8.463, 0.013, 5.888], [6.59, 5.915, 6.44], [0.956, 6.77, 1.183], [1.243, 8.507, 4.132], [0.693, 5.789, 3.232]], "H": [[5.612, 0.889, 3.345], [4.195, 2.903, 5.277], [5.655, 7.833, 7.974], [7.93, 2.049, 5.501], [2.855, 1.064, 5.471], [8.3, 8.069, 3.033], [0.791, 0.248, 2.082], [0.15, 4.427, 4.743], [3.69, 1.154, 2.824], [6.417, 6.945, 6.121], [0.825, 4.99, 0.599], [5.557, 1.886, 1.798], [6.949, 3.148, 5.86], [4.396, 1.732, 4.195], [8.185, 4.305, 1.85], [7.47, 2.942, 1.123], [7.347, 0.708, 3.372], [4.916, 7.986, 2.007], [0.884, 3.944, 6.099], [7.184, 7.633, 4.555], [3.909, 0.022, 4.554], [6.934, 5.061, 3.233], [6.18, 3.397, 8.448], [6.676, 4.079, 7.175], [4.395, 3.058, 2.677], [2.395, 0.837, 1.823], [1.9, 7.924, 6.376], [6.171, 8.306, 1.427], [6.686, 0.24, 5.328], [3.568, 1.135, 0.137], [5.264, 5.395, 4.931], [8.22, 3.344, 3.903], [2.013, 0.051, 0.55], [4.786, 4.354, 3.682], [4.822, 6.48, 6.187], [3.303, 2.567, 0.62]]}}, "run_times": ["melt and quenches on learned NEPs in LAMMPS, and an anneal on PET-MAD-S 1.6, 6 runs (124 to 125 atoms): 8,427 to 10,333 s each on 4 vCPUs (AMD EPYC).", "r²SCAN+rVV10 relaxation in VASP, 6 runs (124 to 125 atoms): 251 to 1,574 s each on 16 vCPUs (AMD EPYC, Intel Xeon).", "r²SCAN response to a field in VASP, with no result, 3 runs: 74 to 193 s each on 16 vCPUs (AMD EPYC).", "r²SCAN+rVV10 elastic constants in VASP, 6 runs (124 to 125 atoms): 395 to 2,418 s each on 16 vCPUs (AMD EPYC, Intel Xeon).", "HSE06 levels in VASP, 4 runs (124 to 125 atoms): 230 to 1,165 s each on 16 vCPUs (AMD EPYC, Intel Xeon).", "r²SCAN optical spectrum in VASP, 4 runs (124 to 125 atoms): 338 to 447 s each on 16 vCPUs (AMD EPYC).", "r²SCAN response to a field in VASP (125 atoms): 1,429 s on 16 vCPUs (AMD EPYC).", "r²SCAN+rVV10 force constants in VASP (125 atoms): 247 s on 16 vCPUs (Intel Xeon)."]}